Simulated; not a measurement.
{"title": "Co-reactant's ligand exchange, on α-cristobalite SiO₂(101) with 4.9 single silanols per nm²: first SiH₂(NEt₂)₂ binds at O–H and loses NEt₂ as HNEt₂; and in this step H₂O replaces the grafted group's NEt₂ with OH, releasing HNEt₂, helped by one H₂O from the gas, which passes the proton on", "sort": "co-reactant's ligand exchange", "process": "Steps of this sort occur in a co-reactant's half-cycle of atomic layer deposition. These molecules and this surface are one of many combinations that were calculated for comparison, and need not be a working process.", "equation": "O–SiH₂(NEt₂)* + H₂O + H₂O → O–SiH₂(OH)* + HNEt₂ + H₂O", "notation": "A star marks what is bound to the surface. The atoms before a grafted atom count the surface's hydrogens that its ligands have taken, and it may be bonded to more. NEt₂ is diethylamido. Energies from the gas include the helping molecule's own adsorption.", "surface": "α-cristobalite SiO₂(101) with 4.9 single silanols per nm², carrying the product of O–H* + SiH₂(NEt₂)₂ → O–SiH₂(NEt₂)* + HNEt₂. Its Si atom is bonded to one O of the face's own", "molecules": ["SiH₂(NEt₂)₂, bis(diethylamino)silane (BDEAS)", "H₂O, water", "HNEt₂, diethylamine"], "series": [{"series": "on α-cristobalite SiO₂(101) with 4.9 single silanols per nm²: first SiH₂L₂ binds at O–H and loses L as HL; and in this step H₂O replaces the grafted group's L with OH, releasing HL, helped by one H₂O from the gas, which passes the proton on", "what_changes": "the ligand L", "here": "NEt₂"}, {"series": "on α-cristobalite SiO₂(101) with 4.9 single silanols per nm²: first SiH₂(NEt₂)₂ binds at O–H and loses NEt₂ as HNEt₂; and in this step H₂O replaces the grafted group's NEt₂ with OH, releasing HNEt₂, with or without a helper, whose own adsorption counts in energies from the gas", "what_changes": "the helping molecule", "here": "one H₂O from the gas, which passes the proton on"}], "method": {"slab": "The slab was cut from the bulk crystal, with two sheets of tetrahedra. Its lowest layers are held at the bulk's places, and their cut bonds are capped with H. Its top was annealed with the learned potential PET-MAD-S 1.6, and r²SCAN+rVV10 then chose among several forms. The cell has r²SCAN+rVV10's own lattice constants. For this record DFT relaxed all but the 40 held atoms of the slab's 129 (Si₃₃C₄H₂₇NO₆₄), in a periodic cell of 12.86 by 12.86 Å at 99° (1.63 nm²) that is 27.5 Å high.", "dft": "Plane-wave PAW DFT in our DFT code, with a cutoff of 540 eV (around which the plane waves fade out), the Γ point alone, Gaussian smearing of 0.01 eV and a dipole correction. Each gas is one molecule in a box, at the same cutoff. Structures were converged on r²SCAN+rVV10's own forces, to 0.03 eV/Å unless a doubt says otherwise, by our optimiser, in which a learned potential only chooses the next point. Each energy is then a single point with a search for lower electronic states, magnetic ones included. The values in HSE06-D3(BJ), rev-vdW-DF2, RPBE and ωB97M-V are such single points on r²SCAN+rVV10's structures, and not those methods' own minima or saddles. RPBE has no dispersion term, so can put a state that dispersion binds, as it does a large adsorbed molecule, far too high.", "search": "Paths were searched with the potential PET-MAD (PET-MAD-S 1.6, learned from r²SCAN without spin), with D3(BJ) added. From 1 choice of reacting atoms it relaxed 271 poses with the bonds half made, tried to climb from 33 of them to saddles, and drove the bonds from 20 other starts, and found 51 paths, repeats included. A second learned potential made 171 further searches for saddles and relaxed 200 poses of the adsorbed gas. The path that is given began as the second potential's proposal. 10 of the lowest paths were then tried in DFT. The record gives one that runs downhill from the gas if there is one, and otherwise the lowest, preferring those without side reactions. Each saddle has a negative curvature in DFT, and was followed down on both sides. A lower path, or another reaction altogether, may exist. Any barrier between the gas and the path's start wasn't searched for in DFT.", "clusters": "A value “on a cluster” is the slab's in ωB97M-V, plus the named method's less ωB97M-V's on C4H17NO3Si, which is cut from each structure around the reacting atoms, with H on its 1 cut bonds. A gas is its own cluster. Those runs are our DFT code's, all-electron and scalar-relativistic, with the functionals in x2c-TZVPPall with added diffuse functions, and with no counterpoise correction. CCSD(T) is on restricted Hartree–Fock orbitals, with a frozen core and frozen natural orbitals, in x2c-TZVPPall, and MP2 adds the step to x2c-QZVPPall with diffuse functions, without extrapolating. Whatever the cluster leaves out, such as most of a molecule's binding by dispersion, stays the hybrid's. As a test of the cut, the change from r²SCAN+rVV10 to ωB97M-V in the reaction energy differs by 0.00 eV between cluster and slab, or 0% of that value.", "zero_point_terms": "They are harmonic, from the vibrations of 17 atoms at and around the reacting bonds, with all the others held. Each is for r²SCAN+rVV10's own states, and needn't suit a method whose value is between others. None is given for a value whose free molecule isn't wholly among those atoms.", "warnings": "The optimiser's points go through the program's interface for dynamics, which can warn of a trajectory's energy whenever the search jumps to an unrelated structure. A real change of electronic state at a given structure shows against its single point, and is then listed as a doubt."}, "known_errors": ["This sort of step missed our check against measurements. Against 4 measured apparent activation energies, of silanes with silica's OH and of water with Al–CH₃, with zero-point terms added, r²SCAN+rVV10 was off by 0.27 eV on average (31% of their mean size), and too low in 2. On the same structures the error was 0.26 eV (30%) in HSE06-D3(BJ), 0.28 eV (33%) in rev-vdW-DF2, 0.48 eV (56%) in RPBE. Of 5 differences over 0.3 eV between those cases, r²SCAN+rVV10 had the right sign in 3, and was off by 0.45 eV (55%) on average. One reference was measured in supercritical CO₂, and one is our slope through two measured rates. No barrier of a metal precursor, or on a nitride, was checked. As a rough test of energies, one molecule's ligand exchanges in r²SCAN+rVV10 released this share of a whole cycle's measured heat, which includes the film's condensation: 72% for Al₂O₃.", "In 97 random steps of this kind, searched with one potential, a second search with twice the tries found a path more than 0.1 eV lower, or one with no barrier, in 16, where barriers averaged 0.9 eV. Three slower ones hadn't ended, and neither search can find a mechanism that wasn't among its routes.", "On our structures, mostly of non-metals, VASP's single points repeated 133 of r²SCAN+rVV10's barriers to 0.008 eV on average (1% of their mean size), and 159 reaction energies to 0.012 eV (1%). A finer k-mesh moved such values by under 0.01 eV on average (under 1%), and by 0.17 eV at most.", "Energies are electronic ones, extrapolated to no smearing, with no zero-point, thermal or entropy terms and no spin–orbit coupling. They hold for this slab and coverage, and the slab's size wasn't varied for this case."], "doubts": ["Some of these results are doubtful; see the notes after them."], "reacting_bonds": {"site_and_mechanism": "at the grafted Si, with H₂O passing the proton on", "bonds_to_form": ["H131–O133", "H134–N117", "Si112–O130"], "bonds_to_break": ["O133–H134", "O130–H131"], "bonds_free_to_break_or_stay": ["Si112–N117"]}, "outcome": "Two saddles were found on the path.", "values": [{"quantity": "barrier", "definition": "The energy of saddle 1 less that of the adsorbed complex. It's the path's largest rise from a minimum to a later saddle. The path itself starts 0.47 eV above the latter, and no barrier between those two was calculated.", "eV": null}, {"quantity": "saddle's energy from the gas", "definition": "The energy of saddle 1 less that of the reactants apart. It's negative where the saddle lies below the gas's level.", "eV": null}, {"quantity": "reverse barrier", "definition": "The energy of saddle 1 less that of intermediate 1. It's the largest such rise on the way back from the path's end. In HSE06-D3(BJ), rev-vdW-DF2 and RPBE, another of the path's saddles or minima gives a larger value, which is the one given.", "eV": {"r²SCAN+rVV10": 1.02, "CCSD(T) on a cluster": 1.24, "HSE06-D3(BJ)": 1.14, "rev-vdW-DF2": 0.97, "RPBE": 1.29, "ωB97M-V": 1.2}, "agreement": "The slab's 4 methods with dispersion span 0.23 eV, or 23% of r²SCAN+rVV10's value.", "zero_point_term_to_add_eV": {"r²SCAN+rVV10": -0.17}}, {"quantity": "adsorption energy", "definition": "The energy of the adsorbed complex less that of the reactants apart. It's negative where the gas binds, before it reacts. Only places near the reacting sites were searched.", "eV": {"r²SCAN+rVV10": -1.14, "CCSD(T) on a cluster": -1.02, "HSE06-D3(BJ)": -1.11, "rev-vdW-DF2": -1.08, "RPBE": -0.58, "ωB97M-V": -1.02}, "agreement": "The slab's 4 methods with dispersion agree on the sign, and span 0.12 eV, or 11% of r²SCAN+rVV10's value. RPBE, without dispersion, has the same sign as r²SCAN+rVV10.", "zero_point_term_to_add_eV": {"r²SCAN+rVV10": 0.21}}, {"quantity": "reaction energy", "definition": "The energy of the products apart less that of the reactants apart. It's negative where the step releases energy. The surface after was relaxed from this path's end, and may not be in its lowest form.", "eV": {"r²SCAN+rVV10": -0.44, "CCSD(T) on a cluster": -0.39, "HSE06-D3(BJ)": -0.4, "rev-vdW-DF2": -0.38, "RPBE": -0.86, "ωB97M-V": -0.41}, "agreement": "The slab's 4 methods with dispersion agree on the sign, and span 0.06 eV, or 14% of r²SCAN+rVV10's value. RPBE, without dispersion, has the same sign as r²SCAN+rVV10."}, {"quantity": "reaction energy to the lowest product found", "definition": "The same equation's energy, to the lowest product of a separate search over sites and conformers, which a learned potential proposed and DFT relaxed. No path to that product was calculated. This case's series take this value. Its route or site, before it relaxed: at the grafted Si, with H₂O passing the proton on. In it Si112 is bonded to H113, H114, O105 and O130; O130 is bonded to H132 and Si112.", "eV": {"r²SCAN+rVV10": -0.49, "HSE06-D3(BJ)": -0.45, "rev-vdW-DF2": -0.43, "RPBE": -0.9, "ωB97M-V": -0.47}, "agreement": "The slab's 4 methods with dispersion agree on the sign, and span 0.06 eV, or 12% of r²SCAN+rVV10's value. RPBE, without dispersion, has the same sign as r²SCAN+rVV10."}, {"quantity": "reaction energy before anything leaves", "definition": "The energy of the path's end less that of the reactants apart.", "eV": {"r²SCAN+rVV10": -1.21, "CCSD(T) on a cluster": -1.11, "HSE06-D3(BJ)": -1.12, "rev-vdW-DF2": -1.04, "RPBE": -0.67, "ωB97M-V": -1.13}, "agreement": "The slab's 4 methods with dispersion agree on the sign, and span 0.17 eV, or 14% of r²SCAN+rVV10's value. RPBE, without dispersion, has the same sign as r²SCAN+rVV10.", "zero_point_term_to_add_eV": {"r²SCAN+rVV10": 0.24}}, {"quantity": "desorption energy of what leaves", "definition": "The energy of the products apart less that of the path's end. It includes the surface's relaxation afterwards, and no barrier to it was searched for.", "eV": {"r²SCAN+rVV10": 0.77, "CCSD(T) on a cluster": 0.72, "HSE06-D3(BJ)": 0.72, "rev-vdW-DF2": 0.66, "RPBE": -0.2, "ωB97M-V": 0.73}, "agreement": "The slab's 4 methods with dispersion agree on the sign, and span 0.11 eV, or 14% of r²SCAN+rVV10's value. RPBE, without dispersion, has the opposite sign to r²SCAN+rVV10."}], "rate_constants": {"about": "log₁₀ of rates in s⁻¹ over one saddle at one site, by harmonic transition-state theory. Each takes its method's energies, and r²SCAN+rVV10's quantum vibrations of the atoms that the zero-point terms cover, with those under 50 cm⁻¹ raised to that. The spread is that of the methods with dispersion. It isn't the whole error, since tunnelling, other paths, anharmonic motion and the other atoms' entropy are left out. None is given where a barrier is too low for the theory, or from a molecule that the method binds by under 3kT. They haven't been checked against measurements, and aren't rates of growth or etching.", "tables": [{"of": "Backwards from intermediate 1 over saddle 1. The molecule can desorb instead, so this doesn't rank gases by how readily they react. In HSE06-D3(BJ), rev-vdW-DF2 and RPBE another saddle or minimum gives a larger rise, so there the step is probably slower.", "rates": [{"celsius": 100, "log10_per_second": {"r²SCAN+rVV10": 0.8, "CCSD(T) on a cluster": -2.1, "HSE06-D3(BJ)": 0.1, "rev-vdW-DF2": 2.2, "RPBE": null, "ωB97M-V": -1.6}, "spread_in_decades": 4.3}, {"celsius": 200, "log10_per_second": {"r²SCAN+rVV10": 3.3, "CCSD(T) on a cluster": 0.9, "HSE06-D3(BJ)": 2.7, "rev-vdW-DF2": 4.3, "RPBE": null, "ωB97M-V": 1.4}, "spread_in_decades": 3.4}, {"celsius": 300, "log10_per_second": {"r²SCAN+rVV10": 4.9, "CCSD(T) on a cluster": 2.9, "HSE06-D3(BJ)": 4.4, "rev-vdW-DF2": 5.7, "RPBE": null, "ωB97M-V": 3.3}, "spread_in_decades": 2.8}, {"celsius": 400, "log10_per_second": {"r²SCAN+rVV10": 6.0, "CCSD(T) on a cluster": 4.3, "HSE06-D3(BJ)": 5.6, "rev-vdW-DF2": 6.7, "RPBE": null, "ωB97M-V": 4.7}, "spread_in_decades": 2.4}]}]}, "states": {"about": "All of these are r²SCAN+rVV10's, unless a key names another method. An atom's number is its place in the cell, and a bonded neighbour is any atom within about 1.3 times the sum of the covalent radii, which at a saddle can be a mere contact. Energies count from the surface before the step, with any arriving gas far away. An imaginary wavenumber is from DFT's curvature along a direction that the optimiser's model gave, so its size is a lower limit. Stiff vibrations are the harmonic ones above 1300 cm⁻¹, of the atoms around the reacting bonds alone. A slab's gap and edges are those of the whole thin slab at its k-points, surface states and underside included, so they aren't the material's own. Where a molecule has no bound empty level, its LUMO is a state of its box. The dipole is the whole cell's, and is positive where its positive end is on top.", "in_order": [{"state": "the surface before the step", "is": "a minimum", "lengths_Å": {"Si112–N117": 1.75}, "bonded_neighbours_Å": {"Si112": "H114 1.48, H113 1.48, O105 1.63, N117 1.75", "N117": "C118 1.48, C116 1.48, Si112 1.75"}, "bader_charges_e": {"Si112": 3.05, "N117": -1.5}, "gap_eV": {"r²SCAN+rVV10": 5.18, "HSE06-D3(BJ)": 6.03}, "band_edges_from_the_vacuum_eV": {"r²SCAN+rVV10": {"highest_filled": -6.22, "lowest_empty": -1.04}, "HSE06-D3(BJ)": {"highest_filled": -6.9, "lowest_empty": -0.87}}, "dipole_e_Å": 0.4}, {"state": "the first arriving gas", "is": "a molecule of H₂O", "lengths_Å": {"O130–H131": 0.96}, "stiff_vibrations_per_cm": [1642, 3811, 3913], "bonded_neighbours_Å": {"O130": "H131 0.96, H132 0.96", "H131": "O130 0.96"}, "bader_charges_e": {"O130": -1.13, "H131": 0.57}, "homo_lumo_gap_eV": {"r²SCAN+rVV10": 7.22, "HSE06-D3(BJ)": 7.97}}, {"state": "the second arriving gas", "is": "a molecule of H₂O", "lengths_Å": {"O133–H134": 0.96}, "stiff_vibrations_per_cm": [1642, 3811, 3913], "bonded_neighbours_Å": {"O133": "H134 0.96, H135 0.96", "H134": "O133 0.96"}, "bader_charges_e": {"O133": -1.13, "H134": 0.57}, "homo_lumo_gap_eV": {"r²SCAN+rVV10": 7.22, "HSE06-D3(BJ)": 7.97}}, {"state": "the adsorbed complex", "is": "a minimum off the path, the lowest that was found with the gas whole, which may lie at another site", "energy_eV": -1.14, "lengths_Å": {"H131–O133": 1.69, "O133–H134": 0.97, "O130–H131": 0.99, "O130–H101": 1.62, "H135–O99": 1.83}, "bonded_neighbours_Å": {"O99": "H103 0.97, Si75 1.63", "H101": "O97 1.00", "O130": "H132 0.96, H131 0.99", "H131": "O130 0.99", "O133": "H134 0.97, H135 0.97", "H134": "O133 0.97", "H135": "O133 0.97"}, "bader_charges_e": {"O99": -1.46, "H101": 0.66, "O130": -1.21, "H131": 0.64, "O133": -1.21, "H134": 0.6, "H135": 0.62, "sum over the atoms from the gas": 0.03}, "gap_eV": {"r²SCAN+rVV10": 5.1, "HSE06-D3(BJ)": 5.94}, "dipole_e_Å": 0.26}, {"state": "the path's start", "is": "a minimum", "energy_eV": -0.68, "lengths_Å": {"H131–O133": 1.93, "H134–N117": 1.93, "Si112–O130": 3.87, "O133–H134": 0.98, "O130–H131": 0.97, "Si112–N117": 1.73}}, {"state": "saddle 1", "is": "a saddle", "energy_eV": -0.2, "lengths_Å": {"H131–O133": 1.48, "H134–N117": 1.21, "Si112–O130": 2.1, "O133–H134": 1.29, "O130–H131": 1.04, "Si112–N117": 1.83}, "angles_deg": {"H134–O133–H131": 78, "O130–H131–O133": 154, "O133–H134–N117": 162, "Si112–N117–H134": 104, "H131–O130–Si112": 101, "N117–Si112–O130": 82}, "imaginary_wavenumber_per_cm": 550, "bonded_neighbours_Å": {"Si112": "H113 1.48, H114 1.52, O105 1.64, O130 2.10, N117 1.83", "N117": "H134 1.21, C116 1.49, C118 1.50, Si112 1.83", "O130": "H132 0.96, H131 1.04, Si112 2.10", "H131": "O130 1.04", "O133": "H135 0.96", "H134": "N117 1.21"}, "bader_charges_e": {"Si112": 3.07, "N117": -1.41, "O130": -1.28, "H131": 0.65, "O133": -1.25, "H134": 0.56}, "gap_eV": {"r²SCAN+rVV10": 5.43, "HSE06-D3(BJ)": 6.34}, "dipole_e_Å": 0.63}, {"state": "intermediate 1", "is": "a minimum", "energy_eV": -1.22, "lengths_Å": {"H131–O133": 0.97, "H134–N117": 1.02, "Si112–O130": 1.69, "O133–H134": 1.94, "O130–H131": 1.93, "Si112–N117": 2.12}, "bonded_neighbours_Å": {"Si112": "H114 1.50, H113 1.52, O105 1.67, O130 1.69, N117 2.12", "N117": "H134 1.02, C116 1.48, C118 1.49, Si112 2.12", "O130": "H132 0.96, Si112 1.69", "H131": "O133 0.97", "O133": "H131 0.97, H135 0.97", "H134": "N117 1.02"}, "bader_charges_e": {"Si112": 3.1, "N117": -1.17, "O130": -1.42, "H131": 0.61, "O133": -1.25, "H134": 0.42}, "gap_eV": {"r²SCAN+rVV10": 5.12, "HSE06-D3(BJ)": 5.91}, "dipole_e_Å": 0.37}, {"state": "saddle 2", "is": "a saddle", "energy_eV": -1.16, "lengths_Å": {"H131–O133": 0.97, "H134–N117": 1.02, "Si112–O130": 1.66, "O133–H134": 2.08, "O130–H131": 1.87, "Si112–N117": 2.62}, "angles_deg": {"H134–O133–H131": 77, "O130–H131–O133": 168, "O133–H134–N117": 139, "Si112–N117–H134": 112, "H131–O130–Si112": 111, "N117–Si112–O130": 76}, "imaginary_wavenumber_per_cm": 68, "bonded_neighbours_Å": {"Si112": "H114 1.47, H113 1.50, O105 1.65, O130 1.66", "N117": "H134 1.02, C116 1.46, C118 1.47", "O130": "H132 0.96, Si112 1.66", "H131": "O133 0.97", "O133": "H131 0.97, H135 0.97", "H134": "N117 1.02"}, "bader_charges_e": {"Si112": 3.09, "N117": -1.07, "O130": -1.42, "H131": 0.62, "O133": -1.25, "H134": 0.39}, "gap_eV": {"r²SCAN+rVV10": 4.76, "HSE06-D3(BJ)": 5.62}, "dipole_e_Å": 0.28}, {"state": "the path's end", "is": "a minimum", "energy_eV": -1.21, "lengths_Å": {"H131–O133": 0.97, "H134–N117": 1.02, "Si112–O130": 1.65, "O133–H134": 2.28, "O130–H131": 1.91, "Si112–N117": 3.29}, "bonded_neighbours_Å": {"Si112": "H114 1.47, H113 1.48, O105 1.64, O130 1.65", "N117": "H134 1.02, C116 1.45, C118 1.46", "O130": "H132 0.96, Si112 1.65", "H131": "O133 0.97", "O133": "H131 0.97, H135 0.97", "H134": "N117 1.02"}, "bader_charges_e": {"Si112": 3.1, "N117": -1.05, "O130": -1.43, "H131": 0.62, "O133": -1.24, "H134": 0.37}, "gap_eV": {"r²SCAN+rVV10": 4.1, "HSE06-D3(BJ)": 4.98}, "dipole_e_Å": 0.17}, {"state": "the surface after the step", "is": "a minimum", "lengths_Å": {"Si112–O130": 1.64}, "stiff_vibrations_per_cm": [2233, 2271, 3508], "bonded_neighbours_Å": {"Si112": "H114 1.47, H113 1.48, O105 1.64, O130 1.64", "O130": "H132 0.98, Si112 1.64"}, "bader_charges_e": {"Si112": 3.1, "O130": -1.48}, "gap_eV": {"r²SCAN+rVV10": 6.51, "HSE06-D3(BJ)": 7.53}, "band_edges_from_the_vacuum_eV": {"r²SCAN+rVV10": {"highest_filled": -7.9, "lowest_empty": -1.4}, "HSE06-D3(BJ)": {"highest_filled": -8.76, "lowest_empty": -1.23}}, "dipole_e_Å": 0.07}, {"state": "the first leaving gas", "is": "a molecule of C₄H₁₁N", "lengths_Å": {"H134–N117": 1.02}, "bonded_neighbours_Å": {"N117": "H134 1.02, C118 1.45, C116 1.46", "H134": "N117 1.02"}, "bader_charges_e": {"N117": -1.04, "H134": 0.33}, "homo_lumo_gap_eV": {"r²SCAN+rVV10": 5.15, "HSE06-D3(BJ)": 5.58}}, {"state": "the second leaving gas", "is": "a molecule of H₂O", "lengths_Å": {"H131–O133": 0.96}, "stiff_vibrations_per_cm": [1642, 3810, 3912], "bonded_neighbours_Å": {"H131": "O133 0.96", "O133": "H135 0.96, H131 0.96"}, "bader_charges_e": {"H131": 0.57, "O133": -1.13}, "homo_lumo_gap_eV": {"r²SCAN+rVV10": 7.22, "HSE06-D3(BJ)": 7.97}}]}, "structures": {"about": "Positions in Å of the reacting groups and the atoms that hold them, with the vacuum along +z. The slab is periodic in its plane, so two bonded atoms may be printed a cell apart. The minima and saddles are r²SCAN+rVV10's.", "the path's start": "O105 4.90 11.71 14.29; Si112 4.48 12.13 15.80; H113 5.52 12.96 16.45; H114 3.19 12.89 15.73; C115 3.44 8.34 16.85; C116 3.27 9.75 16.30; N117 4.32 10.69 16.74; C118 4.39 10.89 18.20; C119 5.61 10.20 18.82; H120 3.35 8.31 17.94; H121 4.40 7.92 16.56; H122 2.66 7.69 16.44; H123 3.31 9.70 15.21; H124 2.28 10.13 16.59; H125 4.44 11.96 18.43; H126 3.47 10.52 18.66; H127 5.59 9.13 18.62; H128 6.53 10.62 18.40; H129 5.63 10.35 19.90; O130 8.23 11.64 14.98; H131 7.52 10.98 14.92; H132 8.08 12.22 14.23; O133 6.45 9.43 15.35; H134 5.88 9.76 16.07; H135 7.21 8.94 15.69", "saddle 1": "O105 4.73 11.66 14.20; Si112 4.63 11.97 15.81; H113 4.97 13.27 16.42; H114 3.12 12.04 15.90; C115 3.82 8.16 17.20; C116 3.59 9.56 16.65; N117 4.79 10.43 16.79; C118 5.19 10.69 18.21; C119 6.43 9.92 18.62; H120 4.00 8.16 18.28; H121 4.65 7.68 16.70; H122 2.93 7.56 17.01; H123 3.37 9.48 15.58; H124 2.74 10.04 17.14; H125 5.37 11.76 18.33; H126 4.34 10.44 18.85; H127 6.29 8.84 18.51; H128 7.28 10.22 18.02; H129 6.66 10.13 19.67; O130 6.73 11.82 15.79; H131 6.85 10.84 15.44; H132 7.09 12.43 15.13; O133 6.50 9.41 15.32; H134 5.67 9.81 16.22; H135 7.27 8.86 15.51", "saddle 2": "O105 4.84 11.62 14.29; Si112 4.99 12.19 15.83; H113 5.47 13.59 15.66; H114 3.70 12.33 16.53; C115 2.17 8.28 16.00; C116 2.82 9.65 15.84; N117 4.05 9.87 16.59; C118 3.85 9.93 18.05; C119 5.04 9.39 18.81; H120 1.90 8.06 17.04; H121 2.85 7.50 15.65; H122 1.26 8.21 15.40; H123 3.08 9.78 14.79; H124 2.11 10.43 16.15; H125 3.66 10.98 18.32; H126 2.95 9.37 18.34; H127 5.21 8.34 18.57; H128 5.95 9.94 18.56; H129 4.87 9.47 19.88; O130 6.27 11.49 16.62; H131 6.63 9.78 15.96; H132 7.01 12.09 16.69; O133 6.63 8.85 15.68; H134 4.69 9.11 16.38; H135 7.50 8.67 15.29", "the path's end": "O105 4.88 11.70 14.31; Si112 5.26 12.18 15.83; H113 5.74 13.58 15.78; H114 4.09 12.04 16.70; C115 1.71 8.26 15.97; C116 2.68 9.44 15.91; N117 3.89 9.33 16.72; C118 3.65 9.36 18.16; C119 4.95 9.17 18.92; H120 1.33 8.09 16.97; H121 2.21 7.35 15.62; H122 0.86 8.43 15.31; H123 3.02 9.56 14.88; H124 2.17 10.35 16.24; H125 3.22 10.33 18.40; H126 2.92 8.60 18.49; H127 5.40 8.20 18.68; H128 5.67 9.94 18.65; H129 4.79 9.21 19.99; O130 6.49 11.26 16.44; H131 6.41 9.39 16.08; H132 7.38 11.62 16.32; O133 6.54 8.48 15.76; H134 4.37 8.47 16.48; H135 7.42 8.48 15.34"}, "notes_on_the_results": {"doubts": ["The path's start lies 0.47 eV above the adsorbed complex. No path up to it was converged, so a higher saddle may lie there. Or a much easier way may start from that complex."]}, "run_times": ["search for the lowest product with the learned potential PET-MAD and D3(BJ), 2 runs (135 to 145 atoms): 523 to 860 s each on 16 vCPUs (AMD EPYC, Intel Xeon).", "first guesses at the step's saddles with the learned potential PET-MAD and D3(BJ), 2 runs (135 to 145 atoms): 342 to 593 s each on 16 vCPUs (AMD EPYC, Intel Xeon).", "relaxations with a learned potential, and not DFT, 3 runs (116 to 135 atoms): 31 to 77 s each on one shared H100.", "checks of the proposed structures with the learned potential PET-MAD and D3(BJ), 3 runs (135 to 145 atoms): 73 to 347 s each on 8 vCPUs (AMD EPYC, Intel Xeon).", "r²SCAN+rVV10 relaxation in our DFT code, with the learned potential PET-MAD choosing the steps, 16 runs (112 to 135 atoms): 32 to 162 s each on 16 vCPUs (AMD EPYC, Intel Xeon).", "r²SCAN+rVV10 single point in our DFT code, with a search for lower electronic states, 21 runs (112 to 135 atoms): 43 to 177 s each on 16 vCPUs (AMD EPYC, Intel Xeon).", "r²SCAN+rVV10 relaxation of a molecule in our DFT code, with the learned potential PET-MAD choosing the steps (33 atoms): 34 s on 16 vCPUs (AMD EPYC).", "r²SCAN+rVV10 single point of a molecule in our DFT code, with a search for lower electronic states (33 atoms): 33 s on 16 vCPUs (AMD EPYC).", "search for the step's paths with the learned potential PET-MAD and D3(BJ) (135 atoms): 4,716 s on 16 vCPUs (Intel Xeon).", "searches for saddles and their ends with a learned potential, and not DFT, 3 runs (135 atoms): 46 to 266 s each on one shared H100.", "turning groups about their bonds, with no energies: 3 s on 4 vCPUs (Intel Xeon).", "r²SCAN+rVV10 relaxation of a molecule in our DFT code, with the learned potential PET-MAD choosing the steps, 4 runs (3 to 16 atoms): 12 to 58 s each on 8 vCPUs (AMD EPYC, AMD EPYC 9755).", "r²SCAN+rVV10 single point of a molecule in our DFT code, with a search for lower electronic states, 4 runs (3 to 16 atoms): 15 to 77 s each on 8 vCPUs (AMD EPYC, AMD EPYC 9755, Intel Xeon).", "r²SCAN+rVV10 search for saddles and their ends in our DFT code, with the learned potential PET-MAD choosing the steps, 2 runs (135 atoms): 1,554 to 2,408 s each on 16 vCPUs (Intel Xeon).", "rev-vdW-DF2 single point in our DFT code, with a search for lower electronic states, 2 runs (116 to 129 atoms): 41 to 105 s each on 16 vCPUs (AMD EPYC, Intel Xeon).", "RPBE single point in our DFT code, with a search for lower electronic states, 2 runs (116 to 129 atoms): 41 to 45 s each on 16 vCPUs (AMD EPYC, AMD EPYC 9755).", "HSE06-D3(BJ) single point in our DFT code, with a search for lower electronic states (116 atoms): 13 s on one H100.", "ωB97M-V single point in our DFT code, with a search for lower electronic states (116 atoms): 25 s on one H100.", "rev-vdW-DF2 single point of a molecule in our DFT code, with a search for lower electronic states, 3 runs (3 to 16 atoms): 11 to 65 s each on 8 vCPUs (AMD EPYC, Intel Xeon).", "RPBE single point of a molecule in our DFT code, with a search for lower electronic states, 3 runs (3 to 16 atoms): 6 to 16 s each on 8 vCPUs (AMD EPYC, Intel Xeon).", "HSE06-D3(BJ) single point of a molecule in our DFT code, with a search for lower electronic states, 3 runs (3 to 16 atoms): 12 to 86 s each on 8 vCPUs (AMD EPYC, Intel Xeon).", "ωB97M-V single point of a molecule in our DFT code, with a search for lower electronic states, 3 runs (3 to 16 atoms): 34 to 150 s each on 8 vCPUs (AMD EPYC, Intel Xeon).", "HSE06-D3(BJ) single point in our DFT code, with a search for lower electronic states (129 atoms): 21 s on one H200.", "ωB97M-V single point in our DFT code, with a search for lower electronic states (129 atoms): 30 s on one H200.", "rev-vdW-DF2 single points on 6 structures in our DFT code, with a search for lower electronic states (135 atoms): 273 s on 16 vCPUs (AMD EPYC).", "RPBE single points on 6 structures in our DFT code, with a search for lower electronic states (135 atoms): 300 s on 16 vCPUs (AMD EPYC).", "HSE06-D3(BJ) single points on 6 structures in our DFT code, with a search for lower electronic states (135 atoms): 120 s on one H100.", "ωB97M-V single points on 6 structures in our DFT code, with a search for lower electronic states (135 atoms): 174 s on one H100.", "r²SCAN+rVV10 force constants by finite differences in our DFT code, 7 runs (116 to 135 atoms): 348 to 3,680 s each on 16 vCPUs (AMD EPYC, Intel Xeon).", "r²SCAN+rVV10 force constants by finite differences in our DFT code, 3 runs (3 to 16 atoms): 35 to 599 s each on 8 vCPUs (AMD EPYC, Intel Xeon).", "single points of a molecule or a capped cluster in HSE06-D3(BJ), ωB97M-V, r²SCAN+rVV10, in a triple-zeta basis, in our DFT code, 10 runs (3 to 26 atoms): 4 to 25 s each on 8 vCPUs (AMD EPYC).", "CCSD(T) of a molecule or a capped cluster in a triple-zeta basis, with MP2 in a quadruple-zeta one, in our DFT code, 6 runs (20 to 26 atoms): 63 to 441 s each on 16 vCPUs (AMD EPYC, Intel Xeon).", "CCSD(T) of a molecule or a capped cluster in a triple-zeta basis, with MP2 in a quadruple-zeta one, in our DFT code, 4 runs (3 to 16 atoms): 4 to 42 s each on 8 vCPUs (AMD EPYC)."]}